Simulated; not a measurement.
{"formula": "NaCe2Se4", "space_group": "I-42d", "property": "magnetic ground state among collinear orders", "method": {"name": "r²SCAN", "program": "dft", "known_error": "On compounds of Ce, Yb and the actinides in our tests, it told rightly whether a magnet has a net moment or is an antiferromagnet in 29 of 41, and gave moments to 30 of 43 that have no magnetic order. Its competing phases and elements may have used any of our builds. Put on one zero, their energies agreed within 0.13 meV per atom in nine of ten, but about one magnetic run in fifty ended in another state."}, "notes": ["The moments are spins alone, and a site's is that within a sphere whose radius is about 0.4 of its atom's shortest bond.", "r²SCAN leaves the 4f electron of trivalent Ce at the Fermi level, which can make an insulator a metal. A partly filled 4f shell has several states in r²SCAN, and a calculation can end in one that is up to 0.1 eV per atom above the lowest.", "r²SCAN can give a metal moments that are too large, or that the real one lacks, and can choose the wrong order.", "The moment on Ce is the spin alone, without the orbital moment, which opposes the spin and is usually larger."], "caution": "Some of these results are doubtful; see the notes after them.", "structure": {"cell": {"a": 8.828, "c": 8.971}, "sites": [["Na", "4a", 0, 0, 0], ["Ce", "8d", 0.3673, 0.25, 0.125], ["Se", "16e", 0.0746, 0.1778, 0.3117]], "relaxed_in": "r²SCAN", "starting_structure": "a calculated one from the Alexandria database"}, "values": {"magnetic_order": "antiferromagnetic", "kind_of_order_is_decided_in_this_method": true, "net_moment_μB_per_formula_unit": 0.0, "site_moments_μB": {"Ce": [0.74, -0.74, 0.54, -0.54], "Se": [0.05, -0.05, 0.01, -0.01]}, "list_of_orders": [{"order": "the ground state's order (spins opposed in half of the Ce–Ce pairs at 4.18 Å, none at 4.93 Å and half at 5.99 Å)", "energy_meV_per_magnetic_atom": -3.4}, {"order": "spins opposed in 1/4 of the Ce–Ce pairs at 4.18 Å, half at 4.93 Å and 3/4 at 5.99 Å", "energy_meV_per_magnetic_atom": -2.1}, {"order": "parallel spins", "energy_meV_per_magnetic_atom": 0}, {"order": "spins opposed in 3/4 of the Ce–Ce pairs at 4.18 Å, half at 4.93 Å and 1/4 at 5.99 Å", "energy_meV_per_magnetic_atom": 3.3}, {"order": "spins opposed in all of the Ce–Ce pairs at 4.18 Å, none at 4.93 Å and all at 5.99 Å", "energy_meV_per_magnetic_atom": 12.5}]}, "ground_state": {"method": "r²SCAN", "program": "dft", "energy_above_hull_meV_per_atom": 46}, "notes_on_the_results": {"notes": ["By their coarse meshes of k-points, the list's energies can be several meV off.", "Spins are opposed in half of the Ce–Ce pairs at 4.19 Å and in none at 4.94 Å. The spins form alternating (100) layers, 1.0 to 2.3 Å apart. The pairs that Se bridges at over 140° are Ce–Se–Ce at 5.98 Å (158°), half opposed.", "This is the lowest state found from nine collinear starts. The list's distances and energies, per Ce, are from rougher runs with fewer k-points, on the structure relaxed from parallel spins. With the two compared states relaxed and with the full k-points, this state lies 5.5 meV per Ce below parallel spins. The list leaves out further states, from +7.7 up.", "In its magnetic order, a distortion strains the crystal by up to 0.3% and shifts atoms by up to 0.01 Å, which is averaged out in the structure that is given. Before that averaging, half of Ce has 8 Se at 2.94 to 3.20 Å and half has 8 Se at 2.92 to 3.20 Å."]}}